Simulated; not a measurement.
{"formula": "Cs5OCl2F", "space_group": "Cmc2_1", "property": "effective masses", "method": {"name": "r²SCAN+rVV10 without spin–orbit coupling or phonons, as the bare bands' conductivity masses, averaged over each edge's carriers at 300 K", "program": "The DFT code and BoltzTraP2 26.3.1", "known_error": "We have no test on bands as narrow as its holes', whose masses depend strongly on the functional, and whose real carriers often hop as small polarons, while in our tests the electrons' masses of 12 semiconductors were 8% off HSE06's."}, "notes": ["A carrier's mass is the harmonic mean over directions.", "The distance to the next band is the least at one k-point, among the states within 0.1 eV of the edge.", "Values are capped at 50 mₑ. A heavier mass is only rough, and the interpolation's noise can make it far too light.", "Coordinates of k are in the reciprocal axes of the conventional cell.", "The remaining notes are on the crystal's structure and ground state.", "The gap in r²SCAN+rVV10 is typically 20 to 30% too narrow, by our tests."], "values": {"electron_mass_mₑ": 0.43, "electron_masses_by_direction_mₑ": {"along a": 0.42, "along c": 0.43, "along b": 0.44}, "electron_density_of_states_mass_mₑ": 0.42, "effective_density_of_conduction_states_at_300_K_per_cm3": 6.8e+18, "conduction_bottom_at": "Γ", "distance_to_the_next_conduction_band_eV": 0.59, "hole_mass_mₑ": 8.3, "hole_masses_by_direction_mₑ": {"along a": 2.9, "along b": "over 50", "along c": "over 50"}, "hole_density_of_states_mass_mₑ": 13, "effective_density_of_valence_states_at_300_K_per_cm3": 1.1e+21, "valence_top_at": "zone-boundary point k = (0.5, 0.5, 0.5)", "distance_to_the_next_valence_band_eV": 0.0}, "structure": {"cell": {"a": 4.492, "b": 19.402, "c": 14.26}, "sites": [["Cs", "4a", 0, -0.0039, 0], ["Cs", "4a", 0, 0.1422, 0.2836], ["Cs", "4a", 0, 0.1908, 0.8952], ["Cs", "4a", 0, 0.2255, 0.6311], ["Cs", "4a", 0, 0.426, 0.2202], ["O", "4a", 0, 0.2844, 0.264], ["Cl", "4a", 0, 0.3651, 0.9773], ["Cl", "4a", 0, 0.3972, 0.5979], ["F", "4a", 0, 0.0421, 0.8231]], "relaxed_in": "r²SCAN+rVV10", "starting_structure": "a calculated one from the Alexandria database"}, "ground_state": {"method": "r²SCAN+rVV10", "program": "dft", "energy_above_hull_meV_per_atom": 43, "magnetic_order": "none"}, "notes_on_the_results": {"notes": ["Holes, whose edge lies at the zone-boundary point k = (0.5, 0.5, 0.5): 2.85 mₑ along a, 170 along b and 220 along c, with a harmonic mean of 8.29. Their density-of-states mass, with all bands and valleys, is 12.8 mₑ. Two bands meet at the edge, to within 5 meV."]}, "run_times": {"this_property": ["r²SCAN+rVV10 single point with band energies, 6 runs (18 atoms, 20 k-points): from 7 s (bands at 28 k-points) to 2.1 min (bands at 173 k-points) on 16 vCPUs, summing to 5.4 min.", "r²SCAN+rVV10 single point with band energies (18 atoms, 20 k-points, bands at 1 k-point): 28 s on 4 vCPUs (Intel Xeon).", "BoltzTraP2, band interpolation and Boltzmann transport (18 atoms, 8 bands, 303 irreducible k-points): 8 s on 4 vCPUs (AMD EPYC).", "Together these used 88 vCPU-minutes."]}}